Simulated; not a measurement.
{"formula": "AlN", "crystal": "AlN", "space_group": "P6_3mc", "property": "how much a point defect lowers the lattice thermal conductivity", "of": {"defect": "Ni on Al's site", "site": "2b (0.3333, 0.6667, 0.0017)", "charge": -2, "unpaired_electrons": 1, "guest's_distance_from_that_site_in_r²SCAN_Å": 0.29, "masses_amu": {"Ni": 58.7, "Al": 27.0}, "1e20_per_cm3_as_percent_of_the_atoms": 0.1}, "series": ["Defects on Al's site in AlN, at a charge of −2, as scatterers of heat", "Ni on Al's site in AlN, at each charge, as a scatterer of heat", "Ni on Al's site in different crystals, at a charge of −2, as a scatterer of heat"], "method": {"programs": "VASP 6.6.1 for the forces, phono3py 4.13 for three-phonon scattering and the Boltzmann equation, FourPhonon 1.3 for four-phonon scattering, and our own scripts for the sum over the three lowest branches, isotope scattering (by Tamura's formula), relaxations, force constants and T-matrix", "steps": ["The defect's spin and starting structure were taken from a separate search of ours in VASP, among several structures. By that search's energies in r²SCAN, set against HSE06's band edges, this is its stable charge for Fermi levels from 4.78 to 5.6 eV above the valence-band top, in a gap of 5.6 eV.", "It was relaxed in r²SCAN in supercells of 72 and 192 sites, and from r²SCAN's structure in HSE06 and in PBEsol in 72, each at that method's own lattice constants, in a uniform background charge, with its spin held. Since one k-point can distort a defect in the small supercell, r²SCAN relaxed it there with 3 symmetric ones, and the force that one alone then leaves was taken out of the other two methods' relaxations. Its distances and stretching constants are given for the large supercell in r²SCAN, and for the small one in the other two. ", "In each of those, force constants were calculated for the guest and its first neighbours, and for any far-moved or spin-bearing atoms and their neighbours, by moves of ±0.02 Å, with symmetry used for equivalent atoms. In r²SCAN's small supercell that was done for the nearest 18 atoms, out to about the second neighbours, and every method takes the outer ones' part from there. HSE06 and PBEsol take the change from the small supercell to the large one from r²SCAN. Further out, to about 9 Å, the change in the force constants comes from the defect's strain and the pure crystal's third-order constants.", "Each phonon's rate of scattering is the T-matrix's, which holds to all orders for one defect in an endless crystal (after Mingo and others, 2010). It's averaged over the defect's orientations, multiplied by the concentration, and added to the phonon's other rates. A rate that is given for a frequency is a weighted mean over the phonons within about 12% of it, each scaled to it as the fourth power (or within about 20% and as the square, for the pure crystal's). So near a sharp resonance it can be far from the rate at that very frequency. Mass and bonds interfere, so their separate parts don't add up to the whole. A resonance here is a frequency at which one scattering channel's phase shift rises through an odd multiple of π/2, where that channel scatters as strongly as it can. It may be sharp or very broad, and is counted only if the shift goes on by at least 0.1π before it falls back. The shifts are found with the crystal's spectrum smoothed over about 0.2% of its highest frequency, so a resonance that needs a sharper feature of that spectrum, such as a flat band's edge, isn't counted. In 200 tests on coarser grids of frequencies and wavevectors, 96% gave the same result within 3%. In the others the lowest resonance moved by up to 60%, or was found on only one grid.", "The pure crystal was relaxed in each method, at 0 K and with no thermal expansion. HSE06's was relaxed in r²SCAN with the hybrid's change in the forces and stress added, as found in a supercell of 72 atoms.", "Its harmonic force constants come from moving each atom by ±0.02 Å, in r²SCAN in a supercell of 192 atoms. HSE06's and PBEsol's are those, plus the method's own difference from r²SCAN in 72 atoms. Each supercell has one k-point, away from Γ, and a cutoff of 420 eV. The dipoles' long-range part has VASP's Born charges in PBEsol, and the electronic permittivity in r²SCAN from our DFT code. It's multiplied by 1.01 in HSE06 and 0.92 in PBEsol, as fitted to their distant force constants.", "Its third- and fourth-order constants were fitted to the forces in small, randomly shaken supercells, in r²SCAN and in PBEsol. HSE06 has no fit of its own. It takes r²SCAN's, with the third order multiplied by 0.99, the ratio of the two methods' cubic forces in one shaken supercell.", "The conductivity is the lattice's alone, with three-phonon, four-phonon and natural isotope scattering, and is a mean over directions unless one is named. Relaxation times were summed over a mesh of 10,625 wavevectors, except in the three lowest branches, which our own script summed over 6,000 distinct ones that crowd towards Γ. There the three- and four-phonon rates are interpolated, with the three-phonon ones near Γ calculated on meshes two and four times as fine. For longer waves than were calculated, both are taken to fall as the square of the frequency. What the full solution of the Boltzmann equation adds to the relaxation times' result was taken from a mesh of 2,025 wavevectors, and the tunnelling between branches was added."], "known_error": "This method missed our pass mark against measurements at 300 K. For 11 impurities that give few free carriers, r²SCAN's added thermal resistivity is typically off by a factor of 1.6, either way, where the mark was 1.5. The worst three are off by 2.5 to 3, and the conductivity itself typically by 22%. Of 21 pairs of their samples that differ clearly, 15 are in the right order. A twelfth impurity gave no result. It's much worse for dopants that give free carriers. For five in Si, 3C-SiC and GaN, the measured added resistivity is typically four times r²SCAN's, and can be far more, probably because the carriers' own scattering is left out. So these values aren't those of a crystal with that many free carriers. The change in the force constants is cut off beyond the nearest atoms, in every method alike. Against r²SCAN's own forces for a frozen sound wave, on ten dopants, that put the bonds' part of the scattering off by about 10% in the middle of the acoustic band, and by a typical factor of 1.5 (2.7 at worst) at the lowest frequencies tested, either way. Against published calculations of 12 defects, r²SCAN's added resistivity is within 40% for nine. For three shallow dopants it's about two to four times smaller than theirs, which we haven't explained."}, "results": {"r²SCAN": {"mean_conductivity_at_300_K_without_free_carriers_W_per_m_K": {"pure": 339, "1e17 per cm³": 337, "1e18 per cm³": 325, "1e19 per cm³": 262, "1e20 per cm³": 126, "1e21 per cm³": 42.0}, "defects_per_cm3_that_lower_it_by": {"a tenth": 3e+18, "half": 4.9e+19}, "with_1e20_defects_per_cm3": {"fall_at_300_K_percent": 63, "added_thermal_resistivity_at_300_K_m_K_per_kW": 5.0, "conductivity_at_300_K_with_part_of_the_scattering_W_per_m_K": {"the change of mass alone": 215, "the change of the bonds alone": 156}, "other_conductivities_W_per_m_K": {"across c, at 300 K": {"pure": 347, "with_defects": 125}, "along c, at 300 K": {"pure": 324, "with_defects": 126}, "at 200 K": {"pure": 724, "with_defects": 176}, "at 400 K": {"pure": 219, "with_defects": 101}, "at 600 K": {"pure": 129, "with_defects": 74.1}, "with boundaries that limit free paths to 20 nm, at 300 K": {"pure": 36.8, "with_defects": 26.9}, "with boundaries that limit free paths to 100 nm, at 300 K": {"pure": 103, "with_defects": 52.5}, "with boundaries that limit free paths to 1000 nm, at 300 K": {"pure": 227, "with_defects": 80.8}}, "below_which_half_of_the_heat_is_carried_by_relaxation_times_at_300_K": {"frequency_THz": {"pure": 5.4}, "free_path_nm": {"pure": 280}}, "mean_scattering_rates_of_phonons_at_300_K_per_ns": {"2 THz": {"by_the_defects": 1.1, "by_their_mass_alone": 0.18, "by_their_bonds_alone": 0.49, "in_the_pure_crystal": 3.2}, "3 THz": {"by_the_defects": 190, "by_their_mass_alone": 1.1, "by_their_bonds_alone": 3.2, "in_the_pure_crystal": 7.0}, "4 THz": {"by_the_defects": 61, "by_their_mass_alone": 4.7, "by_their_bonds_alone": 48, "in_the_pure_crystal": 13}, "6 THz": {"by_the_defects": 88, "by_their_mass_alone": 70, "by_their_bonds_alone": 94, "in_the_pure_crystal": 32}, "8 THz": {"by_the_defects": 140, "by_their_mass_alone": 55, "by_their_bonds_alone": 130, "in_the_pure_crystal": 63}, "12 THz": {"by_the_defects": 140, "by_their_mass_alone": 44, "by_their_bonds_alone": 130, "in_the_pure_crystal": 150}}}, "lowest_resonance": {"frequency_THz": 3.0}, "the_guest's_neighbours": [{"to": "2 N", "distance_Å": 2.0, "stretching_constant_eV_per_Å2": 5.3}, {"to": "1 N", "distance_Å": 2.03, "stretching_constant_eV_per_Å2": 5.5}, {"to": "1 N", "distance_Å": 2.31, "stretching_constant_eV_per_Å2": 0.6}], "Al's_neighbours_in_the_pure_crystal": [{"to": "3 N", "distance_Å": 1.89, "stretching_constant_eV_per_Å2": 9.0}, {"to": "1 N", "distance_Å": 1.9, "stretching_constant_eV_per_Å2": 8.2}], "principal_stiffnesses_against_moving_that_atom_alone_eV_per_Å2": {"Ni": [3.1, 7.3, 11.3], "Al in the pure crystal": [20.8, 23.0, 23.0]}}, "HSE06": {"mean_conductivity_at_300_K_without_free_carriers_W_per_m_K": {"pure": 334, "1e17 per cm³": 332, "1e18 per cm³": 323, "1e19 per cm³": 271, "1e20 per cm³": 129, "1e21 per cm³": 31.8}, "defects_per_cm3_that_lower_it_by": {"a tenth": 4.1e+18, "half": 5.7e+19}, "with_1e20_defects_per_cm3": {"fall_at_300_K_percent": 62, "added_thermal_resistivity_at_300_K_m_K_per_kW": 4.8, "conductivity_at_300_K_with_part_of_the_scattering_W_per_m_K": {"the change of mass alone": 212, "the change of the bonds alone": 139}, "other_conductivities_W_per_m_K": {"across c, at 300 K": {"pure": 342, "with_defects": 128}, "along c, at 300 K": {"pure": 320, "with_defects": 130}, "at 200 K": {"pure": 712, "with_defects": 164}, "at 400 K": {"pure": 216, "with_defects": 105}, "at 600 K": {"pure": 127, "with_defects": 77.6}, "with boundaries that limit free paths to 20 nm, at 300 K": {"pure": 36.8, "with_defects": 27.2}, "with boundaries that limit free paths to 100 nm, at 300 K": {"pure": 102, "with_defects": 55.1}, "with boundaries that limit free paths to 1000 nm, at 300 K": {"pure": 224, "with_defects": 90.8}}, "below_which_half_of_the_heat_is_carried_by_relaxation_times_at_300_K": {"frequency_THz": {"pure": 5.3}, "free_path_nm": {"pure": 280}}, "mean_scattering_rates_of_phonons_at_300_K_per_ns": {"2 THz": {"by_their_mass_alone": 0.18, "in_the_pure_crystal": 3.3}, "3 THz": {"by_their_mass_alone": 1.1, "in_the_pure_crystal": 7.1}, "4 THz": {"by_the_defects": 50, "by_their_mass_alone": 4.9, "by_their_bonds_alone": 11, "in_the_pure_crystal": 14}, "6 THz": {"by_the_defects": 86, "by_their_mass_alone": 72, "by_their_bonds_alone": 100, "in_the_pure_crystal": 32}, "8 THz": {"by_the_defects": 130, "by_their_mass_alone": 54, "by_their_bonds_alone": 130, "in_the_pure_crystal": 65}, "12 THz": {"by_the_defects": 150, "by_their_mass_alone": 44, "by_their_bonds_alone": 150, "in_the_pure_crystal": 150}}}, "the_guest's_neighbours": [{"to": "1 N", "distance_Å": 2.05, "stretching_constant_eV_per_Å2": 5.6}, {"to": "2 N", "distance_Å": 2.08, "stretching_constant_eV_per_Å2": 2.8}, {"to": "1 N", "distance_Å": 2.09, "stretching_constant_eV_per_Å2": 2.7}], "Al's_neighbours_in_the_pure_crystal": [{"to": "3 N", "distance_Å": 1.89, "stretching_constant_eV_per_Å2": 8.8}, {"to": "1 N", "distance_Å": 1.9, "stretching_constant_eV_per_Å2": 7.9}], "principal_stiffnesses_against_moving_that_atom_alone_eV_per_Å2": {"Ni": [2.1, 2.3, 10.3], "Al in the pure crystal": [20.6, 22.8, 22.8]}}, "PBEsol": {"mean_conductivity_at_300_K_without_free_carriers_W_per_m_K": {"pure": 308, "1e17 per cm³": 307, "1e18 per cm³": 295, "1e19 per cm³": 237, "1e20 per cm³": 110, "1e21 per cm³": 35.4}, "defects_per_cm3_that_lower_it_by": {"a tenth": 3e+18, "half": 4.6e+19}, "with_1e20_defects_per_cm3": {"fall_at_300_K_percent": 64, "added_thermal_resistivity_at_300_K_m_K_per_kW": 5.8, "conductivity_at_300_K_with_part_of_the_scattering_W_per_m_K": {"the change of mass alone": 196, "the change of the bonds alone": 131}, "other_conductivities_W_per_m_K": {"across c, at 300 K": {"pure": 314, "with_defects": 109}, "along c, at 300 K": {"pure": 297, "with_defects": 112}, "at 200 K": {"pure": 644, "with_defects": 148}, "at 400 K": {"pure": 201, "with_defects": 90.1}, "at 600 K": {"pure": 118, "with_defects": 66.8}, "with boundaries that limit free paths to 20 nm, at 300 K": {"pure": 35.5, "with_defects": 25.7}, "with boundaries that limit free paths to 100 nm, at 300 K": {"pure": 97.6, "with_defects": 49.3}, "with boundaries that limit free paths to 1000 nm, at 300 K": {"pure": 211, "with_defects": 74.3}}, "below_which_half_of_the_heat_is_carried_by_relaxation_times_at_300_K": {"frequency_THz": {"pure": 5.2}, "free_path_nm": {"pure": 260}}, "mean_scattering_rates_of_phonons_at_300_K_per_ns": {"2 THz": {"by_the_defects": 2.0, "by_their_mass_alone": 0.21, "by_their_bonds_alone": 0.83, "in_the_pure_crystal": 3.7}, "3 THz": {"by_the_defects": 290, "by_their_bonds_alone": 7.1, "in_the_pure_crystal": 7.8}, "4 THz": {"by_the_defects": 72, "in_the_pure_crystal": 15}, "6 THz": {"by_the_defects": 110, "by_their_mass_alone": 86, "by_their_bonds_alone": 130, "in_the_pure_crystal": 36}, "8 THz": {"by_the_defects": 140, "by_their_mass_alone": 50, "by_their_bonds_alone": 130, "in_the_pure_crystal": 70}, "12 THz": {"by_the_defects": 130, "by_their_mass_alone": 40, "by_their_bonds_alone": 120, "in_the_pure_crystal": 180}}}, "lowest_resonance": {"frequency_THz": 2.8}, "the_guest's_neighbours": [{"to": "2 N", "distance_Å": 1.98, "stretching_constant_eV_per_Å2": 5.4}, {"to": "1 N", "distance_Å": 2.0, "stretching_constant_eV_per_Å2": 5.6}, {"to": "1 N", "distance_Å": 2.27, "stretching_constant_eV_per_Å2": 0.6}], "Al's_neighbours_in_the_pure_crystal": [{"to": "3 N", "distance_Å": 1.89, "stretching_constant_eV_per_Å2": 8.8}, {"to": "1 N", "distance_Å": 1.9, "stretching_constant_eV_per_Å2": 7.9}], "principal_stiffnesses_against_moving_that_atom_alone_eV_per_Å2": {"Ni": [2.7, 7.1, 10.5], "Al in the pure crystal": [19.6, 21.8, 21.8]}}}, "structure": {"host": {"cell_in_Å": {"r²SCAN": {"a": 3.105, "c": 4.976}, "HSE06": {"a": 3.104, "c": 4.975}, "PBEsol": {"a": 3.113, "c": 4.982}}, "sites_in_r²SCAN": [["Al", "2b", 0.3333, 0.6667, 0.0017], ["N", "2b", 0.3333, 0.6667, 0.3833]], "starting_structure": "a measured one from the Crystallography Open Database"}, "the_guest's_place_in_r²SCAN_as_fractions_of_the_cell": [0.432, 0.716, 0.022], "nearby_atoms_in_r²SCAN_in_Å_from_the_guest_with_x_along_a_and_y_in_the_plane_of_a_and_b": [["Ni", 0.0, 0.0, 0.0], ["N", 1.46, -1.14, -0.76], ["N", -0.26, 1.84, -0.76], ["N", -0.23, -0.13, 2.02], ["N", -1.89, -1.09, -0.73], ["Al", 2.82, -0.13, -0.09], ["Al", 1.3, 2.5, -0.09], ["Al", 1.32, -1.02, 2.38], ["Al", -0.23, 1.65, 2.38], ["Al", -0.24, 1.66, -2.58], ["Al", 1.32, -1.04, -2.58], ["Al", -1.78, 2.55, -0.1], ["Al", 1.32, -2.82, -0.1], ["Al", -1.77, -1.02, 2.37], ["N", -0.23, -0.13, -3.2], ["Al", -1.78, -1.03, -2.55], ["Al", -3.3, -0.14, -0.11], ["Al", -1.77, -2.79, -0.11]]}, "notes": {"on all the methods": ["These values are for this defect alone, spread at random, with no clusters or precipitates. The higher concentrations may be far more than the crystal can dissolve.", "A charged defect comes with free carriers or with other defects that balance its charge, and their own scattering is left out, as is any heat that carriers conduct. For a shallow dopant, the free carriers can scatter more than the dopant does.", "The charge's pull on the ions is included only within the supercell. In 16 tests in r²SCAN, carrying it on to 11 Å by Coulomb's law typically raised the added resistivity by about 10% (from −4 to +21%), so it's probably a little low here, unless other charges screen that pull. The rates at the lowest frequencies typically rose by half, and at most nearly threefold, while some others fell. In 56 more tests it moved the lowest resonance by over 10% in about a tenth, and at most by a factor of two.", "Scattering by the defect's spin, or by its hopping between equivalent distortions, is left out.", "Spin–orbit coupling is left out.", "In r²SCAN, the added resistivity at 1e20 per cm³ changes by 2% without the finest mesh of wavevectors, by relaxation times, and by 4.1% if the second neighbours' own force constants come from the strain alone.", "The pure crystal's own force constants and scattering rates were calculated once beforehand, in 203 core-hours, which the runs below leave out.", "VASP prints its BRMIX warning once in a charged cell's first, rough run, since that starts from neutral atoms' density. That one is harmless."], "on HSE06": ["The guest is held so loosely that it would move by 0.24 Å (root mean square) along its softest direction at 300 K, against 0.05 Å in the pure crystal. Harmonic force constants describe that poorly, so these values are rough."], "on PBEsol": ["Its highest filled level lies only 0.23 eV below the lowest empty one of that spin. The force constants are sensitive to that gap, and phonons may also scatter by exciting the electrons, which is left out."]}, "run_times": ["r²SCAN relaxation in VASP, 3 runs (72 to 192 atoms): 854 to 6,050 s each on 32 vCPUs (AMD EPYC, Intel Xeon).", "r²SCAN relaxation in VASP (72 atoms): 783 s on 16 vCPUs (AMD EPYC).", "r²SCAN force constants in VASP, 3 runs (72 atoms): 1,429 to 4,265 s each on 16 vCPUs (AMD EPYC).", "the change in the force constants, and the supercell's stability, 4 runs: 1 to 2 s each on 4 vCPUs (AMD EPYC).", "r²SCAN force constants in VASP, 4 runs (192 atoms): 6,276 to 8,579 s each on 32 vCPUs (AMD EPYC, Intel Xeon).", "the T-matrix, and the Boltzmann equation in phono3py, 3 runs: 193 to 1,116 s each on 16 vCPUs (AMD EPYC, Intel Xeon).", "the scattering's phase shifts, for any resonances, 3 runs: 53 to 65 s each on 16 vCPUs (AMD EPYC).", "HSE06 relaxation in VASP, 5 runs (72 atoms): 1,519 to 3,771 s each on 16 vCPUs (AMD EPYC, Intel Xeon).", "HSE06 single point, with the orbitals' phases, in VASP (72 atoms): 2,071 s on 16 vCPUs (AMD EPYC).", "HSE06 force constants in VASP, 2 runs (72 atoms): 8,663 to 10,496 s each on 16 vCPUs (AMD EPYC, Intel Xeon).", "PBEsol relaxation in VASP (72 atoms): 203 s on 16 vCPUs (AMD EPYC).", "PBEsol force constants in VASP (72 atoms): 1,182 s on 16 vCPUs (AMD EPYC)."]}